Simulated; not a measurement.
{"material": "YSe on β-Ga₂O₃(001)", "family": "contacts to zinc oxide and gallium oxide", "design": {"semiconductor": "beta-Ga2O3", "face": "(001)", "contact": "YSe"}, "name": "YSe on β-Ga₂O₃(001)", "semiconductor": "beta-Ga2O3", "semiconductor_face": "(001)", "contact": "YSe", "contact_structure": "relaxed from COD 1538958", "contact_space_group": "Fm-3m", "spin": "none, so any magnetic order is left out", "terminating_element": null, "segregated_element": null, "method": "Periodic cells of alternating semiconductor and contact, each with two interfaces and its own orientation of the contact, which takes the strain. The learned potential PET-MAD chose each cell's endings and arrangement. The DFT code then relaxed all but the semiconductor's middle in r²SCAN (PAW, 480 eV). A barrier joins r²SCAN's Fermi level to the bulk's HSE06 band edges through the electrostatic potential in that middle. It and the interface energy are means of the cell's two interfaces. The interface energy is against the bulk semiconductor and the strained contact, whose strain energy is the learned potential's, at the chemical potentials given, which are in the middle of any range that is left free, and against the pure element for any added atoms. That with no reservoir has each cell at the potentials that favour it least, of those that the two crystals allow. A relaxation has settled once its forces are under 0.12 eV/Å and the next step promises under 0.03 eV, or once they are under 0.35 eV/Å and two steps have gained under 0.03 eV.", "check_against_measurements": {"summary": "This method failed its comparison with measurements on such contacts. Against published electron barriers of 28 contacts on ZnO and β-Ga₂O₃, it was 0.57 eV off (root mean square), and 0.28 eV too low on average. The difference between two contacts was 0.75 eV off, which is worse than the 0.25 eV of predicting none, as it makes barriers vary with the metal far more than measured ones do. Compounds and interface energies are unchecked. That comparison came before the search was made to favour stoichiometric faces, and a rerun of most of its cases was still worse than predicting none. The calculated gaps of ZnO and β-Ga₂O₃ are only 2.50 and 4.19 eV, against a measured 3.35 (as quoted in Allen's thesis, University of Canterbury, 2008) and 4.88 (as quoted by Mock et al., Physical Review B 96, 245205, 2017), so hole barriers are probably too low. So these values are this method's, and aren't known to be a real contact's.", "properties": {}}, "notes": ["every interface is clean and at 0 K; the search lets the outer 3 to 4 Å of each crystal mix, which for a reactive metal can take up most or all of the contact, as that may be only 11 Å thick", "the search is short and can miss the lowest arrangement, and the barriers have no image lowering or band bending", "the k-mesh is shifted to leave out the zone's centre, so states at a band's very edge aren't sampled; a negative barrier means that the Fermi level lies in the band, and its size is rough", "in choosing the cells, any more or less O than a stoichiometric face has was priced at whichever end of the semiconductor's range of chemical potentials favours it least"], "caution": "Some of these results are doubtful; see the notes after them.", "electron_barrier_eV": 0.45, "hole_barrier_eV": 3.74, "hse06_band_gap_eV": 4.19, "interface_energy_J_per_m2": -2.82, "interface_energy_with_no_reservoir_J_per_m2": -0.82, "values_are": "means over the cells", "cells_without_a_result": 0, "barrier_standard_error_eV": 0.52, "barrier_standard_error_is": "from these cells' scatter", "chemical_potentials_against_the_elements_eV": {"Ga": -2.61, "O": -1.74, "Y": -2.03, "Se": -2.03}, "cells": [{"contact_face": "(110)", "contact_strains_percent": [5.5, 0.3], "area_angstrom2": 74.5, "formula": "Ga64O105Se21Y23", "electron_barrier_eV": -0.07, "hole_barrier_eV": 4.26, "interface_energy_J_per_m2": -2.48, "rough_electron_barriers_at_the_semiconductors_upper_and_lower_faces_from_the_field_in_its_middle_eV": [0.18, -0.32], "k_mesh": [4, 2, 1], "largest_force_eV_per_angstrom": 0.082, "relaxation_settled": true, "thickest_mixed_layer_angstrom": 2.1, "contact_atoms": 44, "contact_atoms_over_3.6_angstrom_from_the_semiconductors": 25, "structure_from_the_learned_potential": {"lattice_angstrom": [[-6.077, 0.0, 0.0], [0.0, -12.256, 0.0], [2.119, 0.155, 40.808]], "species": ["Se", "Se", "Se", "Y", "Y", "Se", "Y", "Se", "O", "O", "O", "Y", "Y", "Y", "O", "Y", "O", "O", "O", "O", "O", "Ga", "O", "Ga", "O", "O", "Ga", "Ga", "O", "Ga", "Ga", "Ga", "Ga", "O", "O", "O", "O", "O", "O", "O", "O", "Ga", "Ga", "Ga", "O", "Ga", "O", "O", "O", "Ga", "Ga", "Ga", "Ga", "O", "O", "O", "O", "O", "O", "O", "O", "Ga", "Ga", "Ga", "Ga", "O", "O", "O", "O", "Ga", "Ga", "Ga", "Ga", "O", "O", "O", "O", "O", "O", "O", "O", "Ga", "Ga", "Ga", "Ga", "O", "O", "O", "O", "Ga", "Ga", "Ga", "Ga", "O", "O", "O", "O", "O", "O", "O", "O", "Ga", "Ga", "Ga", "Ga", "O", "O", "O", "O", "Ga", "Ga", "Ga", "Ga", "O", "O", "O", "O", "O", "O", "O", "O", "Ga", "Ga", "Ga", "Ga", "O", "O", "O", "O", "Ga", "Ga", "Ga", "Ga", "O", "O", "O", "O", "O", "O", "O", "O", "Ga", "Ga", "Ga", "Ga", "O", "O", "O", "O", "Ga", "Ga", "Ga", "Ga", "O", "O", "O", "O", "O", "O", "O", "O", "Ga", "Ga", "Ga", "Ga", "O", "O", "O", "Ga", "O", "Ga", "Ga", "Ga", "O", "O", "O", "O", "O", "O", "O", "O", "Y", "Y", "Y", "Y", "Y", "Se", "Se", "Se", "Se", "Y", "Y", "Se", "Se", "Se", "Y", "Y", "Y", "Se", "Se", "Se", "Y", "Y", "Y", "Se", "Se", "Se", "Y", "Y", "Y", "Se", "Se", "Se"], "cartesian_positions_angstrom": [[-5.615, -0.25, -16.452], [-5.365, -8.429, -16.375], [-5.661, -4.325, -16.336], [-2.655, -4.241, -16.276], [-3.05, -11.627, -15.078], [-2.345, -2.096, -14.598], [-1.05, -8.408, -14.181], [-2.805, -6.12, -14.125], [-1.575, -10.432, -14.03], [-4.497, -11.803, -13.582], [-5.544, -8.722, -12.834], [-4.409, -1.536, -12.637], [-0.02, -10.884, -12.342], [-1.6, -4.255, -12.194], [-6.045, -2.786, -11.951], [-4.371, -7.142, -11.889], [-2.969, -2.725, -11.645], [-1.545, -12.136, -10.922], [-4.765, -0.126, -10.863], [-5.976, -5.934, -10.872], [-2.983, -5.78, -10.771], [-1.926, -8.77, -10.663], [-0.18, -10.001, -10.218], [-6.006, -2.785, -10.108], [-3.322, -10.022, -10.001], [-1.415, -3.89, -9.86], [-3.117, -11.901, -9.88], [-2.976, -2.888, -9.833], [-4.553, -3.745, -9.598], [-0.186, -11.948, -9.57], [-1.462, -5.84, -9.527], [-4.542, -5.594, -9.417], [-4.861, -9.375, -9.232], [-4.546, -7.567, -8.989], [-1.533, -7.632, -8.887], [-0.068, -1.489, -8.824], [-3.068, -1.37, -8.837], [-4.654, -11.617, -8.223], [-1.526, -11.652, -8.167], [-0.001, -5.524, -8.11], [-3.041, -5.533, -8.096], [-3.009, -7.439, -7.457], [-4.593, -1.244, -7.424], [-1.568, -1.207, -7.376], [-5.916, -9.368, -7.424], [0.001, -7.367, -7.41], [-1.581, -3.162, -7.174], [-3.056, -9.375, -7.241], [-4.571, -3.149, -7.054], [-1.468, -10.288, -6.917], [-0.04, -4.124, -6.803], [-3.071, -4.191, -6.769], [-4.476, -10.471, -6.751], [-4.54, -7.122, -6.309], [-3.088, -0.839, -6.262], [-1.504, -7.16, -6.294], [-0.022, -0.887, -6.268], [-4.556, -10.806, -5.012], [-3.038, -4.682, -5.033], [-1.49, -10.681, -5.126], [-0.015, -4.655, -5.063], [-4.557, -7.505, -4.484], [-3.038, -1.377, -4.484], [-1.519, -7.505, -4.484], [0.0, -1.377, -4.484], [-4.557, -2.371, -4.196], [-3.038, -8.498, -4.196], [-1.519, -2.371, -4.196], [0.0, -8.498, -4.196], [-4.557, -4.28, -3.866], [-3.038, -10.408, -3.866], [-1.519, -4.28, -3.866], [0.0, -10.408, -3.866], [-4.557, -6.171, -3.178], [-3.038, -0.043, -3.178], [-1.519, -6.171, -3.178], [0.0, -0.043, -3.178], [-4.557, -10.242, -2.462], [-3.038, -4.115, -2.462], [-1.519, -10.242, -2.462], [0.0, -4.115, -2.462], [-4.557, -12.133, -1.775], [-3.038, -6.005, -1.775], [-1.519, -12.133, -1.775], [0.0, -6.005, -1.775], [-4.557, -1.787, -1.445], [-3.038, -7.915, -1.445], [-1.519, -1.787, -1.445], [0.0, -7.915, -1.445], [-4.557, -8.908, -1.156], [-3.038, -2.78, -1.156], [-1.519, -8.908, -1.156], [0.0, -2.78, -1.156], [-4.557, -5.652, -0.616], [-3.038, -11.78, -0.616], [-1.519, -5.652, -0.616], [0.0, -11.78, -0.616], [-4.557, -9.376, 0.616], [-3.038, -3.248, 0.616], [-1.519, -9.376, 0.616], [0.0, -3.248, 0.616], [-4.557, -6.119, 1.156], [-3.038, -12.247, 1.156], [-1.519, -6.119, 1.156], [0.0, -12.247, 1.156], [-4.557, -0.985, 1.445], [-3.038, -7.113, 1.445], [-1.519, -0.985, 1.445], [0.0, -7.113, 1.445], [-4.557, -2.894, 1.775], [-3.038, -9.022, 1.775], [-1.519, -2.894, 1.775], [0.0, -9.022, 1.775], [-4.557, -4.785, 2.462], [-3.038, -10.913, 2.462], [-1.519, -4.785, 2.462], [0.0, -10.913, 2.462], [-4.557, -8.857, 3.178], [-3.038, -2.729, 3.178], [-1.519, -8.857, 3.178], [0.0, -2.729, 3.178], [-4.557, -10.747, 3.866], [-3.038, -4.619, 3.866], [-1.519, -10.747, 3.866], [0.0, -4.619, 3.866], [-4.557, -0.401, 4.196], [-3.038, -6.529, 4.196], [-1.519, -0.401, 4.196], [0.0, -6.529, 4.196], [-4.557, -7.522, 4.484], [-3.038, -1.394, 4.484], [-1.519, -7.522, 4.484], [0.0, -1.394, 4.484], [-4.569, -4.261, 5.055], [-3.032, -10.39, 5.064], [-1.524, -4.257, 5.057], [0.004, -10.397, 5.028], [-4.575, -7.953, 6.257], [-3.002, -1.845, 6.296], [-1.565, -7.979, 6.262], [0.033, -1.839, 6.286], [-6.04, -10.887, 6.771], [-4.606, -4.73, 6.809], [-2.998, -10.855, 6.827], [-1.555, -4.703, 6.819], [-4.513, -11.852, 7.18], [-1.489, -11.846, 7.191], [-3.076, -5.694, 7.187], [-0.052, -5.711, 7.235], [-3.072, -7.631, 7.38], [-0.045, -7.675, 7.364], [-4.516, -1.495, 7.415], [-1.481, -1.498, 7.424], [-6.055, -9.515, 7.992], [-4.52, -3.377, 8.14], [-1.47, -3.366, 8.159], [-3.102, -9.512, 8.163], [-4.611, -7.455, 8.802], [-1.602, -7.51, 8.855], [-6.073, -1.283, 8.891], [-3.031, -1.355, 8.991], [-4.736, -9.399, 9.378], [-5.926, -3.13, 9.498], [-2.913, -3.224, 9.595], [-1.894, -9.282, 9.755], [-2.754, -5.121, 9.885], [-4.736, -11.23, 9.936], [-1.775, -11.197, 9.956], [-4.236, -6.145, 9.98], [-5.808, -5.104, 10.02], [-1.251, -6.151, 10.018], [-0.22, -12.146, 10.122], [-3.258, 0.026, 10.218], [-0.214, -9.108, 10.56], [-1.274, -3.0, 10.803], [-4.41, -3.078, 10.838], [-3.461, -8.905, 10.87], [-0.956, -6.718, 11.775], [-0.239, -0.412, 11.898], [-4.188, -6.376, 11.896], [-3.325, -0.369, 12.057], [-5.343, -8.283, 12.141], [-5.358, -4.438, 12.255], [-1.789, -1.817, 12.47], [-2.419, -6.775, 13.245], [-4.913, 0.056, 13.411], [-2.672, -4.177, 13.71], [-0.463, -9.949, 14.078], [-5.821, -2.362, 14.37], [-5.946, -6.277, 14.662], [-0.937, -4.127, 16.107], [-0.264, -8.412, 16.343], [-3.262, -8.217, 16.331], [-3.516, -0.051, 16.274], [-3.731, -4.228, 16.775], [-3.448, -6.284, 18.506], [-3.364, -10.37, 18.197], [-3.587, -1.992, 18.26], [-0.573, -2.19, 18.382], [-0.457, -6.274, 18.407], [-0.372, -10.296, 18.475], [-0.448, -8.271, 20.555], [-0.494, -0.121, 20.413], [-0.497, -4.23, 20.408], [-3.526, -4.165, 20.48], [-3.48, -8.349, 20.468], [-3.524, -0.051, 20.401], [-3.531, -10.318, 22.595], [-3.531, -2.106, 22.523], [-3.49, -6.251, 22.55], [-0.446, -6.196, 22.517], [-0.469, -10.378, 22.53], [-0.496, -2.17, 22.389]]}, "structure_relaxed_in_r2scan": {"lattice_angstrom": [[-6.077, 0.0, 0.0], [0.0, -12.256, 0.0], [1.96, 0.317, 40.642]], "species": ["Se", "Se", "Se", "Y", "Y", "Se", "Y", "Se", "O", "O", "O", "Y", "Y", "Y", "O", "Y", "O", "O", "O", "O", "O", "Ga", "O", "Ga", "O", "O", "Ga", "Ga", "O", "Ga", "Ga", "Ga", "Ga", "O", "O", "O", "O", "O", "O", "O", "O", "Ga", "Ga", "Ga", "O", "Ga", "O", "O", "O", "Ga", "Ga", "Ga", "Ga", "O", "O", "O", "O", "O", "O", "O", "O", "Ga", "Ga", "Ga", "Ga", "O", "O", "O", "O", "Ga", "Ga", "Ga", "Ga", "O", "O", "O", "O", "O", "O", "O", "O", "Ga", "Ga", "Ga", "Ga", "O", "O", "O", "O", "Ga", "Ga", "Ga", "Ga", "O", "O", "O", "O", "O", "O", "O", "O", "Ga", "Ga", "Ga", "Ga", "O", "O", "O", "O", "Ga", "Ga", "Ga", "Ga", "O", "O", "O", "O", "O", "O", "O", "O", "Ga", "Ga", "Ga", "Ga", "O", "O", "O", "O", "Ga", "Ga", "Ga", "Ga", "O", "O", "O", "O", "O", "O", "O", "O", "Ga", "Ga", "Ga", "Ga", "O", "O", "O", "O", "Ga", "Ga", "Ga", "Ga", "O", "O", "O", "O", "O", "O", "O", "O", "Ga", "Ga", "Ga", "Ga", "O", "O", "O", "Ga", "O", "Ga", "Ga", "Ga", "O", "O", "O", "O", "O", "O", "O", "O", "Y", "Y", "Y", "Y", "Y", "Se", "Se", "Se", "Se", "Y", "Y", "Se", "Se", "Se", "Y", "Y", "Y", "Se", "Se", "Se", "Y", "Y", "Y", "Se", "Se", "Se", "Y", "Y", "Y", "Se", "Se", "Se"], "cartesian_positions_angstrom": [[-5.517, -0.43, -16.39], [-4.92, -8.701, -16.306], [-5.507, -4.503, -16.277], [-2.5, -4.376, -16.37], [-3.16, -11.477, -15.164], [-2.373, -2.061, -14.623], [-0.935, -8.374, -14.541], [-2.613, -6.098, -14.07], [-1.607, -10.317, -14.116], [-4.53, -11.628, -13.551], [-5.675, -8.62, -12.914], [-4.477, -1.406, -12.751], [-0.129, -10.739, -12.428], [-1.696, -3.88, -12.473], [-6.051, -2.686, -11.968], [-4.372, -7.103, -12.043], [-3.082, -2.543, -11.629], [-1.602, -12.076, -10.932], [-4.816, -0.058, -10.872], [-5.911, -6.053, -10.806], [-3.05, -5.883, -10.729], [-1.983, -8.772, -10.549], [-0.232, -9.947, -10.224], [-6.021, -2.824, -10.135], [-3.348, -10.017, -9.876], [-1.456, -3.91, -10.006], [-3.182, -11.901, -9.91], [-3.006, -2.898, -9.853], [-4.569, -3.784, -9.635], [-0.221, -11.95, -9.621], [-1.436, -5.863, -9.669], [-4.527, -5.647, -9.438], [-4.922, -9.342, -9.234], [-4.568, -7.582, -8.83], [-1.547, -7.619, -8.87], [-0.09, -1.504, -8.858], [-3.082, -1.381, -8.84], [-4.672, -11.651, -8.188], [-1.503, -11.661, -8.153], [-0.025, -5.513, -8.118], [-3.069, -5.532, -8.07], [-3.012, -7.417, -7.448], [-4.605, -1.244, -7.441], [-1.576, -1.212, -7.403], [-5.919, -9.374, -7.39], [0.003, -7.335, -7.406], [-1.591, -3.166, -7.179], [-3.024, -9.361, -7.146], [-4.586, -3.145, -7.048], [-1.45, -10.305, -6.903], [-0.05, -4.134, -6.827], [-3.085, -4.192, -6.784], [-4.459, -10.468, -6.759], [-4.547, -7.087, -6.267], [-3.09, -0.854, -6.257], [-1.502, -7.126, -6.273], [-0.035, -0.916, -6.265], [-4.557, -10.788, -5.0], [-3.039, -4.649, -5.019], [-1.488, -10.696, -5.09], [-0.016, -4.626, -5.051], [-4.557, -7.505, -4.484], [-3.038, -1.377, -4.484], [-1.519, -7.505, -4.484], [0.0, -1.377, -4.484], [-4.557, -2.371, -4.196], [-3.038, -8.498, -4.196], [-1.519, -2.371, -4.196], [0.0, -8.498, -4.196], [-4.557, -4.28, -3.866], [-3.038, -10.408, -3.866], [-1.519, -4.28, -3.866], [0.0, -10.408, -3.866], [-4.557, -6.171, -3.178], [-3.038, -0.043, -3.178], [-1.519, -6.171, -3.178], [0.0, -0.043, -3.178], [-4.557, -10.242, -2.462], [-3.038, -4.115, -2.462], [-1.519, -10.242, -2.462], [0.0, -4.115, -2.462], [-4.557, -12.133, -1.775], [-3.038, -6.005, -1.775], [-1.519, -12.133, -1.775], [0.0, -6.005, -1.775], [-4.557, -1.787, -1.445], [-3.038, -7.915, -1.445], [-1.519, -1.787, -1.445], [0.0, -7.915, -1.445], [-4.557, -8.908, -1.156], [-3.038, -2.78, -1.156], [-1.519, -8.908, -1.156], [0.0, -2.78, -1.156], [-4.557, -5.652, -0.616], [-3.038, -11.78, -0.616], [-1.519, -5.652, -0.616], [0.0, -11.78, -0.616], [-4.557, -9.376, 0.616], [-3.038, -3.248, 0.616], [-1.519, -9.376, 0.616], [0.0, -3.248, 0.616], [-4.557, -6.119, 1.156], [-3.038, -12.247, 1.156], [-1.519, -6.119, 1.156], [0.0, -12.247, 1.156], [-4.557, -0.985, 1.445], [-3.038, -7.113, 1.445], [-1.519, -0.985, 1.445], [0.0, -7.113, 1.445], [-4.557, -2.894, 1.775], [-3.038, -9.022, 1.775], [-1.519, -2.894, 1.775], [0.0, -9.022, 1.775], [-4.557, -4.785, 2.462], [-3.038, -10.913, 2.462], [-1.519, -4.785, 2.462], [0.0, -10.913, 2.462], [-4.557, -8.857, 3.178], [-3.038, -2.729, 3.178], [-1.519, -8.857, 3.178], [0.0, -2.729, 3.178], [-4.557, -10.747, 3.866], [-3.038, -4.619, 3.866], [-1.519, -10.747, 3.866], [0.0, -4.619, 3.866], [-4.557, -0.401, 4.196], [-3.038, -6.529, 4.196], [-1.519, -0.401, 4.196], [0.0, -6.529, 4.196], [-4.557, -7.522, 4.484], [-3.038, -1.394, 4.484], [-1.519, -7.522, 4.484], [0.0, -1.394, 4.484], [-4.568, -4.274, 5.034], [-3.033, -10.396, 5.038], [-1.523, -4.273, 5.037], [0.001, -10.403, 5.005], [-4.568, -7.938, 6.249], [-3.021, -1.863, 6.276], [-1.557, -7.968, 6.254], [0.014, -1.852, 6.267], [-6.048, -10.889, 6.769], [-4.604, -4.727, 6.812], [-3.011, -10.849, 6.824], [-1.556, -4.706, 6.823], [-4.522, -11.868, 7.081], [-1.502, -11.855, 7.114], [-3.074, -5.698, 7.129], [-0.049, -5.707, 7.187], [-3.066, -7.629, 7.41], [-0.044, -7.665, 7.396], [-4.54, -1.501, 7.438], [-1.504, -1.502, 7.436], [-6.021, -9.51, 7.959], [-4.572, -3.396, 8.134], [-1.498, -3.378, 8.142], [-3.09, -9.509, 8.13], [-4.617, -7.428, 8.782], [-1.593, -7.49, 8.842], [-6.095, -1.285, 8.846], [-3.08, -1.345, 8.907], [-4.735, -9.42, 9.393], [-6.006, -3.142, 9.524], [-2.97, -3.204, 9.607], [-1.9, -9.303, 9.779], [-2.85, -5.119, 9.883], [-4.72, -11.283, 9.825], [-1.758, -11.237, 9.9], [-4.345, -6.145, 10.034], [-5.931, -5.118, 10.14], [-1.377, -6.183, 10.138], [-0.198, -12.165, 10.144], [-3.245, 0.006, 10.218], [-0.205, -9.168, 10.525], [-1.409, -2.825, 10.714], [-4.502, -3.037, 10.776], [-3.479, -8.967, 10.792], [-1.199, -6.983, 11.781], [-0.149, -0.397, 11.906], [-4.243, -6.443, 11.9], [-3.293, -0.359, 12.039], [-5.483, -8.282, 12.199], [-5.171, -4.375, 12.375], [-1.713, -1.743, 12.533], [-2.499, -6.836, 13.432], [-4.827, 0.078, 13.506], [-2.54, -4.185, 13.539], [-0.422, -9.994, 14.115], [-5.73, -2.375, 14.379], [-5.905, -6.295, 14.548], [-0.762, -4.188, 16.217], [-0.199, -8.358, 16.412], [-3.185, -8.197, 16.173], [-3.431, -0.062, 16.17], [-3.618, -4.267, 16.644], [-3.366, -6.323, 18.478], [-3.341, -10.312, 18.156], [-3.566, -2.019, 18.149], [-0.526, -2.206, 18.312], [-0.372, -6.228, 18.292], [-0.352, -10.35, 18.362], [-0.43, -8.227, 20.381], [-0.47, -0.092, 20.315], [-0.509, -4.309, 20.375], [-3.512, -4.154, 20.373], [-3.461, -8.398, 20.368], [-3.496, -0.085, 20.279], [-3.538, -10.355, 22.407], [-3.494, -2.134, 22.38], [-3.352, -6.274, 22.365], [-0.339, -6.268, 22.502], [-0.45, -10.379, 22.42], [-0.465, -2.135, 22.265]]}}, {"contact_face": "(100)", "contact_strains_percent": [6.4, 5.5], "area_angstrom2": 74.5, "formula": "Ga64O106Se20Y20", "electron_barrier_eV": 0.96, "hole_barrier_eV": 3.22, "interface_energy_J_per_m2": -3.15, "rough_electron_barriers_at_the_semiconductors_upper_and_lower_faces_from_the_field_in_its_middle_eV": [0.54, 1.39], "k_mesh": [4, 2, 1], "largest_force_eV_per_angstrom": 0.082, "relaxation_settled": true, "thickest_mixed_layer_angstrom": 1.9, "contact_atoms": 40, "contact_atoms_over_3.6_angstrom_from_the_semiconductors": 20, "structure_from_the_learned_potential": {"lattice_angstrom": [[-6.077, 0.0, 0.0], [0.0, -12.256, 0.0], [-3.586, 0.067, 39.607]], "species": ["Se", "Se", "Se", "Se", "Y", "Y", "Y", "Y", "Se", "Se", "Se", "O", "Se", "Y", "Y", "Y", "Y", "O", "O", "O", "O", "O", "O", "O", "O", "Ga", "Ga", "Ga", "Ga", "O", "O", "Ga", "Ga", "O", "O", "Ga", "Ga", "O", "O", "O", "O", "O", "O", "O", "O", "Ga", "Ga", "Ga", "Ga", "O", "O", "O", "O", "Ga", "Ga", "Ga", "Ga", "O", "O", "O", "O", "O", "O", "O", "O", "Ga", "Ga", "Ga", "Ga", "O", "O", "O", "O", "Ga", "Ga", "Ga", "Ga", "O", "O", "O", "O", "O", "O", "O", "O", "Ga", "Ga", "Ga", "Ga", "O", "O", "O", "O", "Ga", "Ga", "Ga", "Ga", "O", "O", "O", "O", "O", "O", "O", "O", "Ga", "Ga", "Ga", "Ga", "O", "O", "O", "O", "Ga", "Ga", "Ga", "Ga", "O", "O", "O", "O", "O", "O", "O", "O", "Ga", "Ga", "Ga", "Ga", "O", "O", "O", "O", "Ga", "Ga", "Ga", "Ga", "O", "O", "O", "O", "O", "O", "O", "O", "Ga", "Ga", "Ga", "Ga", "O", "O", "O", "O", "Ga", "Ga", "Ga", "Ga", "O", "O", "O", "O", "O", "O", "O", "O", "Ga", "Ga", "Ga", "Ga", "O", "O", "O", "Ga", "Ga", "Ga", "O", "Ga", "O", "O", "O", "O", "O", "O", "O", "O", "Y", "Y", "Y", "Y", "Y", "O", "Se", "Se", "Se", "Se", "Y", "Y", "Y", "Se", "Se", "Se", "Se", "Y", "Y", "Y", "Y", "Se", "Se", "Se", "Se"], "cartesian_positions_angstrom": [[-0.704, -7.3, -17.393], [-3.578, -4.791, -17.422], [-0.474, -1.324, -16.694], [-3.905, -10.46, -16.958], [-0.825, -4.392, -16.517], [-3.852, -7.482, -16.632], [-1.248, -10.76, -15.549], [-3.906, -0.705, -15.466], [-2.332, -8.44, -14.493], [-5.314, -5.76, -14.551], [-2.638, -3.135, -14.619], [-2.436, -11.949, -14.181], [-5.485, -11.511, -13.7], [-1.394, -1.273, -12.684], [-0.166, -7.527, -12.505], [-4.197, -4.15, -12.29], [-3.186, -10.423, -12.252], [-5.92, -2.672, -11.996], [-4.624, -8.741, -11.812], [-1.614, -8.837, -11.711], [-2.94, -2.454, -11.694], [-1.578, -12.098, -10.902], [-3.154, -5.74, -10.876], [-6.086, -6.061, -10.847], [-4.417, -11.931, -10.79], [-6.063, -2.794, -10.156], [-4.616, -8.977, -9.998], [-2.962, -2.833, -9.92], [-1.522, -8.996, -9.914], [-4.547, -3.811, -9.932], [-3.067, -9.965, -9.831], [-6.03, -11.861, -9.791], [-1.59, -5.713, -9.735], [-1.44, -3.817, -9.73], [-0.02, -9.974, -9.626], [-4.582, -5.746, -9.538], [-3.044, -11.883, -9.47], [-6.074, -1.386, -8.964], [-1.548, -7.506, -8.854], [-4.557, -7.575, -8.829], [-3.028, -1.452, -8.761], [-1.557, -11.662, -8.119], [-6.04, -5.53, -8.137], [-3.058, -5.508, -8.137], [-4.536, -11.667, -8.071], [-3.034, -7.358, -7.391], [-1.519, -1.238, -7.385], [-0.004, -7.352, -7.379], [-4.559, -1.234, -7.378], [-4.562, -3.168, -7.171], [-3.032, -9.29, -7.138], [-1.519, -3.163, -7.098], [-0.011, -9.272, -7.061], [-0.001, -4.184, -6.834], [-1.52, -10.321, -6.813], [-3.042, -4.177, -6.813], [-4.561, -10.3, -6.81], [-4.551, -7.019, -6.252], [-3.037, -0.905, -6.238], [-1.523, -6.999, -6.252], [-0.005, -0.913, -6.266], [-4.557, -10.762, -5.034], [-3.042, -4.635, -5.04], [-1.52, -10.773, -5.037], [0.002, -4.632, -5.048], [-4.557, -7.505, -4.484], [-3.038, -1.377, -4.484], [-1.519, -7.505, -4.484], [0.0, -1.377, -4.484], [-4.557, -2.371, -4.196], [-3.038, -8.498, -4.196], [-1.519, -2.371, -4.196], [0.0, -8.498, -4.196], [-4.557, -4.28, -3.866], [-3.038, -10.408, -3.866], [-1.519, -4.28, -3.866], [0.0, -10.408, -3.866], [-4.557, -6.171, -3.178], [-3.038, -0.043, -3.178], [-1.519, -6.171, -3.178], [0.0, -0.043, -3.178], [-4.557, -10.242, -2.462], [-3.038, -4.115, -2.462], [-1.519, -10.242, -2.462], [0.0, -4.115, -2.462], [-4.557, -12.133, -1.775], [-3.038, -6.005, -1.775], [-1.519, -12.133, -1.775], [0.0, -6.005, -1.775], [-4.557, -1.787, -1.445], [-3.038, -7.915, -1.445], [-1.519, -1.787, -1.445], [0.0, -7.915, -1.445], [-4.557, -8.908, -1.156], [-3.038, -2.78, -1.156], [-1.519, -8.908, -1.156], [0.0, -2.78, -1.156], [-4.557, -5.652, -0.616], [-3.038, -11.78, -0.616], [-1.519, -5.652, -0.616], [0.0, -11.78, -0.616], [-4.557, -9.376, 0.616], [-3.038, -3.248, 0.616], [-1.519, -9.376, 0.616], [0.0, -3.248, 0.616], [-4.557, -6.119, 1.156], [-3.038, -12.247, 1.156], [-1.519, -6.119, 1.156], [0.0, -12.247, 1.156], [-4.557, -0.985, 1.445], [-3.038, -7.113, 1.445], [-1.519, -0.985, 1.445], [0.0, -7.113, 1.445], [-4.557, -2.894, 1.775], [-3.038, -9.022, 1.775], [-1.519, -2.894, 1.775], [0.0, -9.022, 1.775], [-4.557, -4.785, 2.462], [-3.038, -10.913, 2.462], [-1.519, -4.785, 2.462], [0.0, -10.913, 2.462], [-4.557, -8.857, 3.178], [-3.038, -2.729, 3.178], [-1.519, -8.857, 3.178], [0.0, -2.729, 3.178], [-4.557, -10.747, 3.866], [-3.038, -4.619, 3.866], [-1.519, -10.747, 3.866], [0.0, -4.619, 3.866], [-4.557, -0.401, 4.196], [-3.038, -6.529, 4.196], [-1.519, -0.401, 4.196], [0.0, -6.529, 4.196], [-4.557, -7.522, 4.484], [-3.038, -1.394, 4.484], [-1.519, -7.522, 4.484], [0.0, -1.394, 4.484], [-4.558, -4.266, 5.045], [-3.039, -10.384, 5.046], [-1.516, -4.26, 5.039], [-0.0, -10.377, 5.043], [-4.563, -7.989, 6.273], [-3.041, -1.863, 6.26], [-1.504, -7.995, 6.266], [-0.008, -1.859, 6.254], [-1.514, -4.721, 6.801], [-6.079, -10.828, 6.809], [-4.546, -4.722, 6.813], [-3.042, -10.835, 6.818], [-3.029, -5.741, 7.103], [-1.519, -11.827, 7.157], [-4.565, -11.833, 7.146], [-6.07, -5.702, 7.208], [-4.562, -1.508, 7.382], [-1.527, -1.506, 7.389], [-3.033, -7.657, 7.393], [-6.071, -7.635, 7.418], [-4.581, -3.374, 8.109], [-1.51, -3.393, 8.118], [-3.037, -9.499, 8.136], [-6.072, -9.516, 8.166], [-0.012, -1.328, 8.781], [-1.492, -7.456, 8.832], [-3.028, -1.318, 8.823], [-4.588, -7.465, 8.877], [-0.014, -3.197, 9.525], [-3.053, -3.155, 9.564], [-1.49, -9.302, 9.589], [-4.546, -9.324, 9.598], [-3.11, -5.061, 9.734], [-1.514, -11.206, 9.949], [-4.51, -11.234, 9.912], [-6.056, -12.207, 9.957], [-1.6, -6.039, 9.989], [-4.563, -6.092, 10.104], [-0.027, -5.079, 10.096], [-3.004, 0.011, 10.123], [-4.596, -2.846, 10.697], [-3.009, -8.948, 10.725], [-1.509, -2.919, 10.725], [-6.053, -9.238, 10.879], [-1.736, -6.45, 11.754], [-0.003, -0.363, 11.776], [-2.943, -0.668, 11.815], [-4.6, -6.523, 11.897], [-4.561, -1.801, 12.55], [-3.1, -7.909, 12.569], [-0.108, -10.498, 12.656], [-1.453, -1.957, 12.654], [-0.162, -5.498, 12.781], [-6.002, -3.411, 13.464], [-3.64, -10.415, 13.862], [-0.651, -7.95, 14.239], [-3.021, -3.493, 14.39], [-0.122, -0.447, 14.819], [-5.516, -2.99, 15.624], [-4.448, -11.017, 16.596], [-1.36, -7.8, 16.9], [-4.189, -7.999, 16.982], [-0.432, -5.081, 17.322], [-1.274, -10.554, 17.123], [-3.914, -1.417, 17.403], [-1.173, -10.545, 19.871], [-4.619, -6.864, 19.502], [-1.282, -3.836, 19.657], [-4.269, -1.105, 20.094], [-1.316, -7.632, 19.824], [-4.154, -4.053, 20.12], [-1.124, -1.151, 20.326], [-4.336, -10.583, 19.723]]}, "structure_relaxed_in_r2scan": {"lattice_angstrom": [[-6.077, 0.0, 0.0], [0.0, -12.256, 0.0], [-3.573, 0.016, 39.72]], "species": ["Se", "Se", "Se", "Se", "Y", "Y", "Y", "Y", "Se", "Se", "Se", "O", "Se", "Y", "Y", "Y", "Y", "O", "O", "O", "O", "O", "O", "O", "O", "Ga", "Ga", "Ga", "Ga", "O", "O", "Ga", "Ga", "O", "O", "Ga", "Ga", "O", "O", "O", "O", "O", "O", "O", "O", "Ga", "Ga", "Ga", "Ga", "O", "O", "O", "O", "Ga", "Ga", "Ga", "Ga", "O", "O", "O", "O", "O", "O", "O", "O", "Ga", "Ga", "Ga", "Ga", "O", "O", "O", "O", "Ga", "Ga", "Ga", "Ga", "O", "O", "O", "O", "O", "O", "O", "O", "Ga", "Ga", "Ga", "Ga", "O", "O", "O", "O", "Ga", "Ga", "Ga", "Ga", "O", "O", "O", "O", "O", "O", "O", "O", "Ga", "Ga", "Ga", "Ga", "O", "O", "O", "O", "Ga", "Ga", "Ga", "Ga", "O", "O", "O", "O", "O", "O", "O", "O", "Ga", "Ga", "Ga", "Ga", "O", "O", "O", "O", "Ga", "Ga", "Ga", "Ga", "O", "O", "O", "O", "O", "O", "O", "O", "Ga", "Ga", "Ga", "Ga", "O", "O", "O", "O", "Ga", "Ga", "Ga", "Ga", "O", "O", "O", "O", "O", "O", "O", "O", "Ga", "Ga", "Ga", "Ga", "O", "O", "O", "Ga", "Ga", "Ga", "O", "Ga", "O", "O", "O", "O", "O", "O", "O", "O", "Y", "Y", "Y", "Y", "Y", "O", "Se", "Se", "Se", "Se", "Y", "Y", "Y", "Se", "Se", "Se", "Se", "Y", "Y", "Y", "Y", "Se", "Se", "Se", "Se"], "cartesian_positions_angstrom": [[-0.637, -7.492, -17.247], [-3.582, -4.819, -17.421], [-0.408, -1.34, -16.811], [-3.812, -10.493, -17.057], [-0.817, -4.368, -16.558], [-3.876, -7.478, -16.593], [-1.295, -10.676, -15.538], [-3.897, -0.683, -15.452], [-2.438, -8.408, -14.427], [-5.366, -5.702, -14.519], [-2.613, -3.093, -14.632], [-2.453, -11.906, -14.179], [-5.502, -11.501, -13.727], [-1.389, -1.25, -12.692], [-0.183, -7.519, -12.51], [-4.189, -4.105, -12.32], [-3.218, -10.399, -12.257], [-5.916, -2.638, -11.985], [-4.647, -8.738, -11.792], [-1.616, -8.842, -11.707], [-2.919, -2.433, -11.691], [-1.576, -12.098, -10.876], [-3.152, -5.73, -10.864], [-6.094, -6.077, -10.823], [-4.424, -11.923, -10.78], [-6.067, -2.782, -10.155], [-4.624, -8.973, -9.984], [-2.963, -2.829, -9.927], [-1.527, -8.992, -9.915], [-4.552, -3.799, -9.929], [-3.074, -9.955, -9.819], [-6.031, -11.853, -9.791], [-1.591, -5.705, -9.732], [-1.438, -3.809, -9.72], [-0.027, -9.969, -9.602], [-4.586, -5.735, -9.55], [-3.04, -11.875, -9.478], [-6.071, -1.382, -8.939], [-1.552, -7.508, -8.836], [-4.556, -7.566, -8.813], [-3.03, -1.448, -8.755], [-1.562, -11.655, -8.106], [-6.034, -5.519, -8.128], [-3.061, -5.497, -8.128], [-4.528, -11.657, -8.06], [-3.035, -7.342, -7.396], [-1.517, -1.227, -7.392], [-0.003, -7.338, -7.387], [-4.558, -1.221, -7.386], [-4.562, -3.157, -7.147], [-3.031, -9.276, -7.112], [-1.517, -3.152, -7.079], [-0.009, -9.259, -7.036], [0.0, -4.174, -6.835], [-1.519, -10.307, -6.815], [-3.04, -4.164, -6.815], [-4.559, -10.287, -6.811], [-4.551, -7.016, -6.243], [-3.036, -0.907, -6.232], [-1.521, -6.996, -6.244], [-0.004, -0.913, -6.259], [-4.557, -10.748, -5.026], [-3.042, -4.618, -5.032], [-1.52, -10.758, -5.029], [0.003, -4.617, -5.04], [-4.557, -7.505, -4.484], [-3.038, -1.377, -4.484], [-1.519, -7.505, -4.484], [0.0, -1.377, -4.484], [-4.557, -2.371, -4.196], [-3.038, -8.498, -4.196], [-1.519, -2.371, -4.196], [0.0, -8.498, -4.196], [-4.557, -4.28, -3.866], [-3.038, -10.408, -3.866], [-1.519, -4.28, -3.866], [0.0, -10.408, -3.866], [-4.557, -6.171, -3.178], [-3.038, -0.043, -3.178], [-1.519, -6.171, -3.178], [0.0, -0.043, -3.178], [-4.557, -10.242, -2.462], [-3.038, -4.115, -2.462], [-1.519, -10.242, -2.462], [0.0, -4.115, -2.462], [-4.557, -12.133, -1.775], [-3.038, -6.005, -1.775], [-1.519, -12.133, -1.775], [0.0, -6.005, -1.775], [-4.557, -1.787, -1.445], [-3.038, -7.915, -1.445], [-1.519, -1.787, -1.445], [0.0, -7.915, -1.445], [-4.557, -8.908, -1.156], [-3.038, -2.78, -1.156], [-1.519, -8.908, -1.156], [0.0, -2.78, -1.156], [-4.557, -5.652, -0.616], [-3.038, -11.78, -0.616], [-1.519, -5.652, -0.616], [0.0, -11.78, -0.616], [-4.557, -9.376, 0.616], [-3.038, -3.248, 0.616], [-1.519, -9.376, 0.616], [0.0, -3.248, 0.616], [-4.557, -6.119, 1.156], [-3.038, -12.247, 1.156], [-1.519, -6.119, 1.156], [0.0, -12.247, 1.156], [-4.557, -0.985, 1.445], [-3.038, -7.113, 1.445], [-1.519, -0.985, 1.445], [0.0, -7.113, 1.445], [-4.557, -2.894, 1.775], [-3.038, -9.022, 1.775], [-1.519, -2.894, 1.775], [0.0, -9.022, 1.775], [-4.557, -4.785, 2.462], [-3.038, -10.913, 2.462], [-1.519, -4.785, 2.462], [0.0, -10.913, 2.462], [-4.557, -8.857, 3.178], [-3.038, -2.729, 3.178], [-1.519, -8.857, 3.178], [0.0, -2.729, 3.178], [-4.557, -10.747, 3.866], [-3.038, -4.619, 3.866], [-1.519, -10.747, 3.866], [0.0, -4.619, 3.866], [-4.557, -0.401, 4.196], [-3.038, -6.529, 4.196], [-1.519, -0.401, 4.196], [0.0, -6.529, 4.196], [-4.557, -7.522, 4.484], [-3.038, -1.394, 4.484], [-1.519, -7.522, 4.484], [0.0, -1.394, 4.484], [-4.559, -4.278, 5.034], [-3.04, -10.394, 5.038], [-1.518, -4.274, 5.031], [-0.001, -10.387, 5.032], [-4.566, -7.982, 6.269], [-3.044, -1.859, 6.251], [-1.512, -7.988, 6.264], [-0.01, -1.856, 6.244], [-1.522, -4.729, 6.803], [-6.083, -10.828, 6.809], [-4.555, -4.728, 6.811], [-3.046, -10.834, 6.822], [-3.037, -5.742, 7.091], [-1.523, -11.829, 7.121], [-4.568, -11.835, 7.118], [-6.078, -5.712, 7.166], [-4.564, -1.512, 7.388], [-1.53, -1.506, 7.39], [-3.04, -7.656, 7.411], [-6.077, -7.639, 7.43], [-4.584, -3.375, 8.088], [-1.519, -3.389, 8.102], [-3.046, -9.497, 8.132], [-6.081, -9.513, 8.154], [-0.018, -1.316, 8.76], [-1.5, -7.451, 8.837], [-3.039, -1.313, 8.798], [-4.594, -7.456, 8.873], [-0.025, -3.195, 9.514], [-3.048, -3.161, 9.557], [-1.506, -9.304, 9.598], [-4.56, -9.318, 9.608], [-3.1, -5.063, 9.751], [-1.551, -11.21, 9.912], [-4.532, -11.231, 9.899], [-6.086, -12.199, 9.952], [-1.59, -6.037, 10.02], [-4.568, -6.076, 10.115], [-0.027, -5.074, 10.032], [-3.034, 0.004, 10.122], [-4.6, -2.845, 10.65], [-3.024, -8.925, 10.719], [-1.511, -2.885, 10.703], [-6.072, -9.25, 10.86], [-1.696, -6.435, 11.788], [-0.043, -0.37, 11.752], [-3.005, -0.685, 11.801], [-4.603, -6.506, 11.904], [-4.62, -1.845, 12.525], [-3.088, -7.895, 12.585], [-0.076, -10.515, 12.682], [-1.51, -1.943, 12.68], [-0.144, -5.532, 12.896], [-6.067, -3.405, 13.475], [-3.599, -10.4, 13.852], [-0.633, -8.014, 14.243], [-3.106, -3.519, 14.328], [-0.168, -0.4, 14.782], [-5.538, -2.918, 15.643], [-4.399, -10.982, 16.596], [-1.207, -7.766, 16.947], [-4.12, -7.973, 17.016], [-0.738, -4.96, 17.076], [-1.216, -10.535, 17.156], [-3.88, -1.382, 17.368], [-1.134, -10.69, 19.884], [-4.264, -7.429, 19.76], [-1.153, -4.126, 19.688], [-4.2, -1.296, 20.088], [-1.185, -7.654, 19.88], [-4.148, -4.305, 20.114], [-1.057, -1.327, 20.119], [-4.251, -10.619, 19.748]]}}], "notes_on_the_results": {"notes": ["in cells 1 and 2 one or more of the contact's atoms have at least four O neighbours, as in their oxide, which the mixed layer's thickness can miss; the barrier is that of this reacted interface", "in cells 1 and 2 the two interfaces together hold much more O than the semiconductor's formula gives, as the search could add and remove atoms; a real contact with less O to draw on could have another barrier", "at electron barriers under 0.31 eV the Fermi level is inside r²SCAN's own conduction band, whose electrons may hold the barrier up", "in all of its cells the two crystals have mixed, so the interface isn't abrupt: the barrier there is that of the mixed layer found, and not of the contact's own crystal and face, and the interface energy includes the heat of that reaction, as far as this thin cell and short search let it go", "the search could add or remove atoms at the chemical potentials given, as if from a reservoir, and the interface energy includes what that gained; had the two crystals been their only source, with pure elements left over, the same cells would give −0.82 J/m², or less if those elements reacted in turn", "the valence edge is the highest level on the k-mesh, without spin–orbit coupling, so the gap and the hole barrier may be a little over this method's converged values"]}, "run_times": ["structure search with the learned potential PET-MAD, 2 runs (210 to 213 atoms): 831 to 864 s each on 16 vCPUs (Intel Xeon).", "r²SCAN relaxation, 2 runs (210 to 213 atoms): 519 to 646 s each on 16 vCPUs (Intel Xeon).", "r²SCAN single point (213 atoms): 2,900 s on 16 vCPUs (Intel Xeon).", "r²SCAN single point (210 atoms): 183 s on 16 vCPUs (Intel Xeon)."]}